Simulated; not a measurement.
{"formula": "Cu2C3N3H3I2", "space_group": "Cmc2_1", "property": "spin–orbit splittings at the band edges", "method": {"name": "r²SCAN with spin–orbit coupling", "program": "dft", "known_error": "In our tests on 11 semiconductors with no atom heavier than tellurium, r²SCAN's split-off energies were typically 5% under the measured ones (in Carrier and Wei, arXiv:cond-mat/0403409), while its gaps are usually too narrow, and its spin splittings have had only one test against measurement (Sakano et al., arXiv:1205.3005)."}, "notes": ["The bands, and so the gap, were made self-consistent with spin–orbit coupling, with no atom moved.", "Coordinates of k are in the reciprocal axes of the conventional cell.", "The remaining notes are on the crystal's structure and ground state.", "r²SCAN binds monovalent Cu in halides too weakly against divalent Cu and the metal, by 0.3 to 0.5 eV for each Cu atom in our tests against measurement. So it makes the real CuCl, CuBr and CuI unstable, and halides with less Cu too stable.", "r²SCAN puts Cu's and Ag's filled d levels too high, so such a compound's gap is typically 0.6 to 1.1 eV too narrow, and can close."], "structure": {"cell": {"a": 15.532, "b": 7.729, "c": 6.934}, "sites": [["Cu", "8b", 0.1862, 0.1623, 0], ["C", "4a", 0, 0.2052, 0.0378], ["C", "8b", 0.0723, 0.3952, 0.2251], ["N", "4a", 0, 0.4644, 0.2909], ["N", "8b", 0.0759, 0.2645, 0.098], ["H", "4a", 0, 0.1014, 0.9327], ["H", "8b", 0.1331, 0.4472, 0.2755], ["I", "8b", 0.1823, 0.1604, 0.622]], "relaxed_in": "r²SCAN", "starting_structure": "a measured one from the Crystallography Open Database"}, "values": {"r²SCAN_gap_without_the_coupling_eV": 1.08, "r²SCAN_gap_with_the_coupling_eV": 1.02, "valence_top_at": "zone-boundary point k = (1, 0, 0)", "conduction_bottom_at": "zone-boundary point k = (1, 0, 0)", "valence_split_off_energy_eV": 0.21, "valence_spin_splitting_meV": 0, "valence_spin_splitting_coefficient_α_eV_Å": "under 0.05", "conduction_spin_splitting_meV": 0, "conduction_spin_splitting_coefficient_α_eV_Å": "under 0.05"}, "ground_state": {"method": "r²SCAN", "program": "dft", "energy_above_hull_meV_per_atom": 179, "magnetic_order": "none"}, "notes_on_the_results": {"notes": ["Without the coupling, the valence edge at Γ has three levels within 137 meV. With it, the second pair of levels there lies 60 meV lower than the first, and the third 265 meV lower. That fits one threefold level which the crystal field has split, with a split-off energy of 215 meV, though the levels' orbitals weren't examined.", "Without the coupling, the conduction edge isn't a threefold level that lies clear of the other bands, so it gets no split-off energy.", "Spins at the valence edge: the band's two branches lie within 1 meV of each other. Near the zone-boundary point k = (1, 0, 0) they have no splitting that is linear in k, or one with a coefficient under 0.05 eV Å. The fit gives about 0.044, which is too small to be resolved here.", "Spins at the conduction edge: the band's two branches lie within 1 meV of each other. Near the zone-boundary point k = (1, 0, 0) they have no splitting that is linear in k, or one with a coefficient under 0.05 eV Å. The fit gives about 0.011, which is too small to be resolved here."]}, "run_times": {"this_property": ["r²SCAN+SOC single point with band energies (26 atoms, 36 k-points, with a search for the band edges over many further k-points): 2.4 min on 16 vCPUs (AMD EPYC)."]}}